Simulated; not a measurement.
{"material": "ZrO2 with La on 6.25% of the cation sites, Ga on 6.25% of the cation sites and compensating vacancies on 3.12% of the O sites, stress-free", "series": ["ZrO2 with 2 La on cation sites, 2 X on cation sites and 2 anion vacancies, in a cell of 32 formula units, stress-free: the element X changes", "Fluorite oxides with 2 La on cation sites, 2 Ga on cation sites and 2 anion vacancies, in a cell of 32 formula units, stress-free: the host changes", "ZrO2 with n La on cation sites, n Ga on cation sites and n anion vacancies, in a cell of 32 formula units, stress-free: the number n changes", "ZrO2 with 2 X on cation sites, 2 Ga on cation sites and 2 anion vacancies, in a cell of 32 formula units, stress-free: the element X changes"], "method": "Plane-wave PAW DFT in our DFT code, with static nuclei, in a neutral periodic cell of 32 formula units, Zr28La2Ga2O62. Structures were searched with the learned potential PET-MAD, which also proposed the steps, and relaxed on r²SCAN+rVV10's forces at the k-point (¼, ¼, ¼). Values in r²SCAN, PBEsol and LDA are each relaxed again in that functional, on its own lattice, and HSE06's are single points on the r²SCAN+rVV10 structures. Energies, gaps and charges are taken on four k-points that include Γ, after a search for lower electronic states, which also tries spin in the main method, and in the others if the gap is narrow. A gap is between the last filled and the first empty level there, a defect's included. The smooth cutoff is centred at 570 eV, or 510 eV in HSE06. The cell's edges are free and its angles held. The polar phase's long axis is a, its polar and spacer layers alternate along b, and its polar axis is c. Space groups are those of the pure oxides. The starting state was tested for a plateau by relaxing its atoms further, towards 0.001 eV/Å, and then its cell if they moved, and any fall of over 0.5 meV per formula unit was kept. The reversed states and any minimum on a route weren't tested so. The cations are in one fixed quasi-random arrangement. Coordinations are Hoppe's effective ones, with their weighted bond lengths. The dopants' and vacancies' sites aren't searched again in the reversed state, so it can differ in energy. Uniform reversal is a climbing elastic band on which the rows of anions along c are held in step, as is the ions' net shift along a and b. The atoms are otherwise free. A barrier is its top over the starting state. That top wasn't tested for a second unstable direction, so a lower way may lie beside it. The polarisation is half the charge that a reversal moves along c, by Berry phases. Those phases, and the images' and the reversed state's energies, are at (¼, ¼, ¼). The steepest slope is the field along c at which the band's own path would run downhill throughout. Nothing is relaxed in a field, so it only estimates the intrinsic coercive field. Real films switch by nuclei and moving walls, at lower fields.", "known_errors": ["The checks against measurements give mean differences, for r²SCAN+rVV10 unless another method is named. Our marks were set beforehand. A value's is in brackets, and changes between compositions or stresses have to be within 50% of their size, with 80% going the right way.", "The polarisation by the tetragonal route, against spontaneous ones inferred from Y-doped HfO2 films: 12% off on 3 values (mark 20%). This met our marks.", "That polarisation, against √3 times the remanent one of (111) HfO2 films with Ce, Y or Zr: 2.1 times as large on 5 values (mark 20%); the changes are 46% off; 2 of 2 go the right way. This missed our marks. A remanent value counts only the part of a film that is polar and switches.", "The steepest slope of a uniform reversal's energy against its polarisation, on the route where it's least, against the coercive fields along c of (111) HfO2 films with Ce, Y or Zr: 7.7 times as large on 5 values (mark 50%). This missed our marks. Films switch by nuclei and moving walls.", "Barriers have no measured values. Other dopants weren't checked, nor the effects of vacancies or strain.", "VASP's r²SCAN+rVV10 differs by 4% on 22 barriers (of 74 meV per formula unit on average).", "In undoped crystals, on 24 barriers (of 106 meV per formula unit on average), the differences from the RPA are 5% for r²SCAN+rVV10, 7% for r²SCAN, 5% for PBEsol, 9% for LDA and 12% for HSE06.", "The free path is searched twice, the second time harder, and the lower sound one is kept. ", "Our DFT code warns that the Berry phases' mesh is coarse, but 2×2×4 k-points changed 15 polarisations by 0.3% at most.", "Another quasi-random arrangement of the dopants changed 48 uniform barriers by 11% on average, and 37 meV per formula unit at most."], "doubts": ["Some of these results are doubtful; see the notes after them."], "starting_state": {"r²SCAN+rVV10": {"a_b_c_A": [5.275, 5.094, 5.124], "volume_per_cation_site_A3": 34.43, "by_element": {"La": {"coordination": 7.3, "bond_A": 2.427, "bader_charge_e": 2.15}, "Zr": {"coordination": 6.3, "bond_A": 2.134, "bader_charge_e": 2.68}, "Ga": {"coordination": 4.6, "bond_A": 1.94, "bader_charge_e": 2.0}, "O": {"coordination": 3.2, "bond_A": 2.128, "bader_charge_e": -1.34}}, "mean_anion_shifts_from_fluorite_A": {"tetragonal_along_a": 0.322, "polar_along_c": 0.171, "antipolar_along_c": 0.18}}, "gap_eV": {"r²SCAN+rVV10": 3.98, "HSE06": 5.1}}, "uniform_reversal": {"by the tetragonal structure": {"motion": "The threefold oxygens go back through their fluorite sites, and the same layers end polar.", "no_band_to_a_reversed_state": "In r²SCAN+rVV10 the reversed state relaxed to a structure nearer to the tetragonal phase. It ended 0.37 Å rms from the pure tetragonal phase, with 3 atoms over 0.7 Å from its sites, and 22% of the way to the antipolar phase.", "barrier_to_the_tetragonal_phase_meV_per_formula_unit": {"r²SCAN+rVV10": 1.7, "HSE06": 2.7}, "r²SCAN+rVV10": {"tetragonal_minimum": "a distorted one, in which only 29% of the Hf and Zr that could have eight bonds keep them", "anions'_mean_travel_against_the_cations_A": 0.208, "effective_charge_of_an_anion_over_that_travel_e": -2.01, "images": {"charge_switched_uC_per_cm2": [0.0, 7.4, 12.4, 18.6, 26.4, 32.9, 37.7], "energy_meV_per_formula_unit": [0.0, 1.7, -0.1, -6.5, -17.5, -27.7, -32.9], "largest_force_left_eV_per_A": 0.03}}, "top": {"r²SCAN+rVV10": {"a_b_c_A": [5.259, 5.105, 5.12], "volume_per_cation_site_A3": 34.37, "by_element": {"La": {"coordination": 7.4, "bond_A": 2.428, "bader_charge_e": 2.15}, "Zr": {"coordination": 6.3, "bond_A": 2.133, "bader_charge_e": 2.68}, "Ga": {"coordination": 4.4, "bond_A": 1.922, "bader_charge_e": 1.99}, "O": {"coordination": 3.1, "bond_A": 2.126, "bader_charge_e": -1.34}}, "mean_anion_shifts_from_fluorite_A": {"tetragonal_along_a": 0.303, "polar_along_c": 0.126, "antipolar_along_c": 0.129}}, "gap_eV": {"r²SCAN+rVV10": 4.02, "HSE06": 5.14}}}, "with the layers changing roles": {"motion": "The spacer layers turn polar as the polar ones turn into spacers. Halfway is the Pbcn structure, or the tetragonal one where the antipolar shift vanishes.", "no_band_to_a_reversed_state": "In r²SCAN+rVV10 the reversed state relaxed to a structure nearer to the tetragonal phase. It ended 0.41 Å rms from the pure tetragonal phase, with 3 atoms over 0.7 Å from its sites, and 21% of the way to the antipolar phase."}, "across the cation planes": {"motion": "The threefold oxygens go on through a plane of cations, by the Pbcm structure. That moves charge the opposite way to the other two routes.", "no_band_to_a_reversed_state": "In r²SCAN+rVV10 the reversed state relaxed to a structure nearer to the tetragonal phase. It ended 0.27 Å rms from the pure tetragonal phase, with 2 atoms over 0.7 Å from its sites, and 15% of the way to the antipolar phase."}}, "notes_on_the_results": {"doubts": ["The cell that is listed as the polar phase is strongly distorted, and lies 38% of the way to the tetragonal phase. The other energies count from it.", "In LDA, the polar phase relaxed to a structure nearer to the tetragonal phase. It ended 0.30 Å rms from the pure tetragonal phase, with 3 atoms over 0.7 Å from its sites, and 17% of the way to the antipolar phase."]}, "run_times": ["tighter r²SCAN+rVV10 relaxations of the phases in our DFT code, 12 runs (94 atoms): 43 to 362 s each on 8 vCPUs (AMD EPYC, Intel Xeon).", "one route's r²SCAN+rVV10 relaxations and elastic bands in our DFT code, with starts and steps from PET-MAD, 3 runs (94 atoms): 399 to 627 s each on 8 vCPUs (AMD EPYC, Intel Xeon).", "r²SCAN+rVV10 single points in our DFT code, with a search for lower electronic states and Bader charges (94 atoms): 1,144 s on 8 vCPUs (Intel Xeon).", "the phases, bands and saddle relaxed again in r²SCAN, in our DFT code, with steps from PET-MAD (94 atoms): 296 s on 8 vCPUs (Intel Xeon).", "tighter r²SCAN relaxations of the phases in our DFT code (94 atoms): 233 s on 8 vCPUs (Intel Xeon).", "r²SCAN single points in our DFT code, with a search for lower electronic states (94 atoms): 528 s on 8 vCPUs (Intel Xeon).", "the phases, bands and saddle relaxed again in PBEsol, in our DFT code, with steps from PET-MAD (94 atoms): 283 s on 8 vCPUs (Intel Xeon).", "tighter PBEsol relaxations of the phases in our DFT code (94 atoms): 188 s on 8 vCPUs (Intel Xeon).", "PBEsol single points in our DFT code, with a search for lower electronic states (94 atoms): 185 s on 8 vCPUs (Intel Xeon).", "the phases, bands and saddle relaxed again in LDA, in our DFT code, with steps from PET-MAD (94 atoms): 347 s on 8 vCPUs (Intel Xeon).", "tighter LDA relaxations of the phases in our DFT code (94 atoms): 88 s on 8 vCPUs (Intel Xeon).", "LDA single points in our DFT code, with a search for lower electronic states (94 atoms): 110 s on 8 vCPUs (Intel Xeon).", "HSE06 single points in our DFT code, with a search for lower electronic states (94 atoms): 1,067 s on 16 vCPUs (AMD EPYC).", "r²SCAN+rVV10 single points in our DFT code, with a search for lower electronic states and Berry phases (94 atoms): 470 s on 8 vCPUs (Intel Xeon).", "r²SCAN+rVV10 single points in our DFT code, with a search for lower electronic states, 2 runs (94 atoms): 233 to 239 s each on 8 vCPUs (Intel Xeon)."]}